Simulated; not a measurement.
{"formula": "TeO2", "space_group": "P2_12_12_1", "property": "vacancy", "of": {"defect": "O vacancy", "site": ["O", "4a", 0.1712, 0.2464, 0.2246], "charge": 0}, "method": {"name": "r²SCAN supercell, relaxed in a fixed cell", "program": "dft", "known_error": "In 25 pure metals the vacancy's energy was 0.3 eV from the measured one on average and up to 1.1 eV off, and O's in twelve oxides 0.8 eV and up to 1.9; no alloy or metallic compound was checked, and of magnetic compounds only two oxides, whose O vacancies were 0.3 and 0.9 eV too high."}, "notes": ["It is in a supercell of 60 atoms that repeats every 10.1 Å.", "In the compound the chemical potential of O is at most its element's, and wherever it is lower, the vacancy costs less by as much.", "Only the neutral defect was calculated, though in a crystal with a gap a charged one may cost less.", "An element's sites are numbered in the order in which the structure lists them.", "The values leave out spin–orbit coupling.", "The remaining notes are on the crystal's structure and ground state.", "The gap in r²SCAN is typically 20 to 30% too narrow, by our tests.", "With spin–orbit coupling a gap in r²SCAN is usually too narrow, so it needn't be nearer the real one than the gap without."], "structure": {"cell": {"a": 4.433, "b": 4.882, "c": 8.785}, "sites": [["Te", "4a", 0.1184, 0.0321, 0.3975], ["O", "4a", 0.1712, 0.2464, 0.2246], ["O", "4a", 0.2252, 0.3572, 0.5397]], "relaxed_in": "r²SCAN", "starting_structure": "a measured one from the Crystallography Open Database"}, "values": {"formation_energy_with_its_atom_put_in_its_element_eV": 2.62, "the_same_with_no_atom_moved_eV": 2.95, "element_as": "O₂ molecules", "change_of_net_moment_muB": 0.0}, "ground_state": {"method": "r²SCAN", "program": "dft", "energy_above_hull_meV_per_atom": 0, "magnetic_order": "none"}, "notes_on_the_results": {"notes": ["Of the sites that DFT relaxed, the cheapest is O1.", "Relaxing moves the nearest atoms: 2 Te by between 0.23 Å inwards and 0.09 Å outwards.", "The crystal's gap in r²SCAN is 3.49 eV, and the vacancy leaves 2.0 electrons in it, about 1.3 eV above the valence band.", "A learned potential (PET-OMat) gave DFT its first guesses, and found no other low minimum by pushing the atoms around this vacancy. Also relaxed: O2, 0.18 eV higher (its largest move is Te's 0.32 Å and its highest filled level lies about 0.9 eV above the valence band)."]}, "run_times": {"this_property": ["The learned potential PET-OMat, relaxations of a supercell with a vacancy (59 atoms, 2 defect positions): 52 s on 16 vCPUs (Intel Xeon).", "r²SCAN relaxation in a fixed cell, 2 runs (59 atoms, 8 k-points): 4 s (8 steps) and 5 s (9 steps) on one H100 GPU.", "r²SCAN relaxation in a fixed cell, 2 runs (8 k-points): 76 s (59 atoms, 7 steps) and 2.2 min (60 atoms, 6 steps) on 4 vCPUs (Intel Xeon).", "r²SCAN single point, 10 runs: from 9 s (12 atoms, 40 k-points) to 3.1 min (59 atoms, 8 k-points, spin-polarised) on 4 vCPUs (Intel Xeon), summing to 16 min.", "r²SCAN single point (59 atoms, 8 k-points, spin-polarised): 20 s on 16 vCPUs (AMD EPYC).", "Together these used 95 vCPU-minutes and 9 s of an H100.", "Its runs, timed or not, include those on the perfect crystal, but not any shared ones behind its element's energy."]}}